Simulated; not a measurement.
{"formula": "La2Ni4As3P", "space_group": "P-4m2", "property": "electric field gradients and quadrupole couplings", "method": {"name": "r²SCAN", "program": "our DFT code", "known_error": "In our tests on 74 crystals, 83 quadrupole couplings of various elements lay typically 10% from the measured ones, and within 25% four times in five, though small ones can be far off."}, "notes": ["The gradients are for atoms at rest. Vzz is the tensor's principal value of largest size. A coupling is the size of eQVzz/h, for the isotope's tabulated quadrupole moment Q (Stone, IAEA, INDC(NDS)-0833, 2021). A site's number counts its element's sites in the structure's order."], "caution": "Some of these results are doubtful; see the notes after them.", "structure": {"cell": {"a": 4.214, "c": 9.377}, "sites": [["La", "2g", 0, 0.5, 0.2516], ["Ni", "1a", 0, 0, 0], ["Ni", "1b", 0.5, 0.5, 0], ["Ni", "2g", 0, 0.5, 0.6078], ["As", "1c", 0.5, 0.5, 0.5], ["As", "2g", 0, 0.5, 0.8708], ["P", "1d", 0, 0, 0.5]], "relaxed_in": "r²SCAN", "starting_structure": "a calculated one from the Alexandria database"}, "values": {"sites": {"La": {"Vzz_1e21_V_per_m2": -0.98, "asymmetry": 0.1, "isotope": "139La", "quadrupole_coupling_size_MHz": 4.88, "highest_NQR_line_MHz": 1.05}, "Ni1": {"Vzz_1e21_V_per_m2": 0.8, "asymmetry": 0.0, "isotope": "61Ni", "quadrupole_coupling_size_MHz": 3.13, "highest_NQR_line_MHz": 1.57}, "Ni2": {"Vzz_1e21_V_per_m2": 0.81, "asymmetry": 0.0, "isotope": "61Ni", "quadrupole_coupling_size_MHz": 3.19, "highest_NQR_line_MHz": 1.6}, "Ni3": {"Vzz_1e21_V_per_m2": 0.53, "asymmetry": 0.8, "isotope": "61Ni", "quadrupole_coupling_size_MHz": 2.06, "highest_NQR_line_MHz": 1.14}, "As1": {"Vzz_1e21_V_per_m2": -12.2, "asymmetry": 0.0, "Vzz_axis": "along c", "isotope": "75As", "quadrupole_coupling_size_MHz": 92.0, "highest_NQR_line_MHz": 46.0}, "As2": {"Vzz_1e21_V_per_m2": 2.98, "asymmetry": 0.04, "Vzz_axis": "along c (towards a neighbouring Ni)", "isotope": "75As", "quadrupole_coupling_size_MHz": 22.4, "highest_NQR_line_MHz": 11.2}, "P": {"Vzz_1e21_V_per_m2": -4.84, "asymmetry": 0.0}}}, "ground_state": {"method": "r²SCAN", "program": "our DFT code", "energy_above_hull_meV_per_atom": 31, "magnetic_order": "none"}, "notes_on_the_results": {"notes": ["By Löwdin's projections, As1's p orbital along the axis of Vzz holds 1.33 electrons, and the two across it 1.15 each on average; As2's p orbital along the axis of Vzz holds 1.28 electrons, and the two across it 1.30 each on average. These counts move charge from anions to cations, so they compare only between sites with like neighbours, and to about 0.03 electron. In our tests an imbalance of under 0.2 electron followed the gradient poorly.", "The gradient at Ni1, Ni2 and Ni3 is less sure than the known error says. In our repeats of gradients over 0.3 × 10²¹ V/m² that passed our other checks, our DFT code's and VASP's sizes differed by over a quarter at 17 of 48 sites of Ni and 12 of 44 of Ir, against 4% of all others.", "At La, Ni1, Ni2, Ni3 and P, a coarser mesh of k-points may change the gradient by up to a quarter, or by 0.04 × 10²¹ V/m² where it is small."]}, "run_times": {"this_property": ["Our DFT code, r²SCAN single point with electric field gradients (10 atoms, 2,352 k-points): 37 s on 16 vCPUs (AMD EPYC).", "Our DFT code, r²SCAN single point with electric field gradients (10 atoms, 1,152 k-points): 71 s on 4 vCPUs (AMD EPYC).", "Our DFT code, r²SCAN single point (10 atoms, 576 k-points): 40 s on 4 vCPUs (AMD EPYC).", "Together these used 17 vCPU-minutes."]}}